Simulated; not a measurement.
{"material": "amorphous SiO₂/largely crystalline HfO₂ with an oxide layer of 75% W and 25% Sr", "family": "dipole layers between amorphous silica and largely crystalline hafnia", "design": {"dopant": "W", "codopant": "Sr", "share": 25}, "added_cations_1e14_per_cm2": {"Sr": 1.81, "W": 5.44}, "method": "Learned potentials made this structure. NEP89 quenched the two films, and PET-MAD relaxed them, and then, with every mass set to 25 u, melted the middle of the stack at 5000 K, held it at 3200 K for 4.5 ps, cooled it to 1400 K in 9 ps and then to 100 K, and relaxed it. r²SCAN at 500 eV (PAW, Γ point, dipole correction) then relaxed it for up to 12 steps, towards 0.12 eV/Å. Atoms tagged 0 stayed where the potentials put them, and those tagged 2 moved as one body. The undoped stacks' and crystalline oxides' values were calculated beforehand in the DFT code, with the same PAW files. A threshold shift is the vacuum step of a blank, which is the same stack with a layer of HfO₂, less this stack's.", "check_against_measurements": "This method missed its check: for six elements, differences between mean shifts were 0.32 V off, where 0.25 was allowed and predicting no change gives 0.44. That supports a large change's direction, and not its size. The other quantities are unchecked. Measured with Sr alone, in other stacks: the most negative of five caps of unknown dose (Kirsch et al., Applied Physics Letters, 2008), whose shifts were 0.25 to 0.6 V in size (Sivasubramani et al., VLSI Symposium 2007). No measured shift was compared for W.", "limits": "There is no silicon channel, gate metal or fixed charge, and the layer was put at the interface by hand. The potentials have no explicit long-range electrostatics. PET-MAD's energies favour large dipoles more than r²SCAN's do, so it probably exaggerates differences between layers. The slab's free faces can set its gap. The melt's height is fixed by an assumed volume for each oxide, which the added thickness mostly repeats.", "note": "This is one small glass. Its step scatters from glass to glass by 0.6 to 1.2 V, depending on the layer, so only the mean of many is a prediction. A state's shares are as the DFT code divides it among the atoms, and another division would give other shares.", "zero_of_the_shifts": "The blank only adds HfO₂ to HfO₂, which should shift nothing, yet its vacuum step lies 0.26 ± 0.05 V from that of the stack with no layer, for an unknown cause. So the zero of these shifts is unsure by about that much, and those from the blank were mostly more negative than the measured ones.", "threshold_shift_of_all_cells_V": {"mean": -0.501, "standard_error": 0.077, "cells": 128, "mean_from_the_stack_with_no_layer": -0.236}, "r2SCAN": {"vacuum_step_hafnia_less_silica_eV": -2.185, "slab_gap_eV": 1.752, "highest_filled_state_shares": {"O": 0.94, "Si": 0.05, "Hf": 0.0, "W": 0.0, "Sr": 0.01}, "lowest_empty_state_shares": {"O": 0.38, "Si": 0.0, "Hf": 0.03, "W": 0.59, "Sr": 0.0}, "threshold_shift_V": 1.234, "largest_force_left_eV_per_angstrom": 0.105, "dopants": {"Sr": {"effective_coordination_number": 3.61, "oxygen_bond_angstrom": 2.444, "share_of_its_oxygens_on_Si": 0.44, "share_of_its_oxygens_on_Hf": 0.22}, "W": {"effective_coordination_number": 4.37, "oxygen_bond_angstrom": 1.827, "share_of_its_oxygens_on_Si": 0.04, "share_of_its_oxygens_on_Hf": 0.5}}, "Si_O_Si_bridges": 46, "oxygens_on_one_Si": 4, "O_O_bonds": 0}, "structure_from_the_learned_potentials": {"cell_angstrom": [10.5, 10.5, 30.0], "elements": "O O O O Si O O Si O O O Si O O Si O O Si O O O O O O O O O O Si O Si O Si O O Si O Si O O O O Si O Si O O Si O O Si Si Si O O Si O O O O O Si Si O Si Si O Si Si Si O O O O O O O O O O Hf Hf Hf Hf Hf O Hf O O Hf Hf O O O O O O O O Hf O O O Hf Hf O Hf O O Hf Hf O Hf O O Hf O O O O O O Hf O O Hf Hf Hf O O Hf Hf Hf O Hf O O O O O O O O O O O O O O O W O Sr W O O O O O O W W W O O W O O O Sr O O", "tags": "0100001010110000100011001011011001110111011010101010100011111110001101102121212122212111221212222211221212211112222121111221121121112222111112211111111111111111111111111111", "positions_angstrom": [[1.927, 1.31, 7.48], [7.931, 9.049, 12.397], [3.949, 4.829, 5.708], [0.362, 1.265, 5.359], [1.901, 1.433, 5.847], [4.692, 8.739, 5.224], [4.701, 4.149, 11.945], [2.369, 4.428, 5.838], [1.208, 1.455, 12.085], [0.579, 6.617, 7.282], [0.526, 6.764, 11.922], [5.118, 5.621, 12.44], [9.398, 4.539, 7.06], [5.057, 4.369, 7.909], [8.849, 8.543, 5.904], [2.846, 0.21, 5.332], [0.583, 9.33, 11.89], [0.757, 1.27, 8.596], [10.086, 7.746, 5.183], [2.122, 8.178, 5.703], [6.588, 0.518, 11.439], [8.867, 5.304, 11.261], [7.41, 8.107, 5.271], [7.438, 3.297, 8.285], [5.275, 2.754, 9.814], [5.612, 6.641, 6.518], [4.768, 7.962, 9.442], [2.348, 8.008, 10.458], [5.364, 5.053, 6.478], [0.623, 4.127, 11.774], [4.144, 2.999, 10.951], [6.166, 9.104, 7.342], [8.04, 3.655, 6.808], [2.768, 3.604, 10.335], [0.502, 5.087, 9.407], [8.805, 8.276, 9.113], [9.86, 1.13, 7.792], [0.406, 0.354, 11.321], [4.095, 1.474, 11.507], [0.531, 2.621, 9.437], [2.357, 2.89, 5.285], [8.167, 9.642, 9.707], [7.498, 5.984, 10.788], [6.804, 4.389, 5.997], [1.169, 3.827, 10.256], [1.598, 4.3, 7.294], [0.896, 0.149, 9.735], [5.981, 8.136, 6.035], [4.441, 9.372, 11.616], [1.528, 5.65, 5.084], [5.055, 0.264, 10.972], [9.491, 1.085, 6.204], [6.107, 3.832, 9.0], [8.904, 10.156, 5.753], [3.611, 9.394, 7.53], [0.962, 7.053, 5.765], [6.529, 4.996, 9.994], [10.291, 8.008, 9.699], [7.819, 7.131, 9.718], [9.28, 0.697, 11.453], [9.822, 5.207, 13.71], [8.009, 10.165, 11.275], [3.912, 8.02, 10.844], [8.875, 8.168, 7.478], [4.966, 9.235, 8.421], [0.256, 5.11, 7.798], [4.134, 6.73, 11.803], [10.195, 5.422, 12.159], [3.306, 9.262, 5.931], [0.807, 8.037, 10.96], [5.075, 0.044, 9.356], [8.444, 2.309, 5.984], [2.588, 6.583, 24.854], [2.52, 0.134, 21.284], [2.584, 1.334, 24.857], [8.216, 8.087, 19.3], [6.086, 9.023, 24.913], [7.699, 4.179, 15.272], [4.333, 1.373, 22.903], [8.3, 0.81, 18.96], [9.586, 5.212, 23.383], [4.336, 2.626, 24.487], [0.837, 7.875, 24.484], [6.056, 4.053, 18.88], [7.835, 7.876, 24.484], [0.404, 8.358, 20.051], [0.999, 6.638, 20.753], [9.511, 0.026, 21.168], [7.835, 1.376, 22.902], [0.836, 2.625, 24.485], [0.706, 1.45, 20.838], [2.586, 9.024, 24.916], [9.602, 5.838, 21.128], [0.838, 4.097, 23.096], [0.832, 1.375, 22.901], [2.586, 3.775, 24.914], [9.585, 6.58, 24.855], [7.833, 6.626, 22.9], [5.138, 6.863, 17.4], [1.397, 6.849, 17.209], [6.084, 6.582, 24.855], [9.586, 3.771, 24.908], [6.502, 9.277, 17.356], [2.588, 10.462, 23.388], [7.768, 6.517, 20.669], [6.086, 1.333, 24.857], [6.086, 5.212, 23.384], [4.798, 1.887, 16.423], [9.688, 2.65, 20.772], [9.648, 9.584, 19.094], [2.432, 9.445, 19.368], [7.836, 9.349, 23.097], [6.086, 10.462, 23.387], [9.586, 9.02, 24.908], [6.086, 3.774, 24.911], [7.948, 1.615, 20.85], [4.334, 6.623, 22.898], [4.481, 2.811, 19.402], [7.566, 6.918, 16.612], [2.688, 8.047, 18.037], [6.941, 3.186, 20.344], [4.336, 4.097, 23.097], [4.336, 7.874, 24.485], [9.05, 10.157, 16.924], [2.302, 3.094, 17.738], [7.836, 2.626, 24.485], [4.375, 6.662, 20.76], [8.89, 5.886, 15.356], [4.336, 9.347, 23.098], [2.631, 5.345, 21.246], [2.766, 4.087, 19.453], [4.264, 1.246, 20.688], [9.588, 10.462, 23.385], [0.84, 9.348, 23.098], [2.586, 5.212, 23.384], [7.835, 4.098, 23.096], [6.098, 5.58, 21.339], [7.304, 5.652, 18.937], [2.318, 2.638, 20.704], [1.397, 5.666, 18.964], [9.074, 8.016, 14.872], [9.586, 1.33, 24.857], [0.835, 6.623, 22.9], [4.075, 10.481, 19.236], [4.369, 5.309, 19.257], [5.825, 7.707, 19.803], [0.8, 0.304, 19.145], [5.004, 5.475, 14.071], [9.767, 2.34, 16.804], [10.329, 5.702, 16.522], [6.268, 3.058, 15.573], [2.384, 0.253, 16.964], [0.252, 2.461, 13.848], [8.378, 1.41, 17.148], [5.352, 4.49, 16.478], [0.016, 8.433, 17.495], [2.804, 7.899, 20.734], [10.477, 0.07, 14.76], [1.298, 8.116, 15.385], [6.628, 6.194, 12.169], [6.705, 7.708, 18.034], [10.33, 9.068, 15.637], [4.59, 6.285, 15.717], [2.866, 5.995, 15.976], [2.34, 2.307, 15.043], [2.98, 1.845, 16.589], [4.869, 7.866, 15.018], [5.639, 2.752, 14.033], [6.106, 0.535, 21.234], [6.829, 9.373, 14.375], [7.08, 2.754, 17.596], [7.377, 1.344, 15.547]]}, "structure_after_r2SCAN": {"cell_angstrom": [10.5, 10.5, 30.0], "elements": "O O O O Si O O Si O O O Si O O Si O O Si O O O O O O O O O O Si O Si O Si O O Si O Si O O O O Si O Si O O Si O O Si Si Si O O Si O O O O O Si Si O Si Si O Si Si Si O O O O O O O O O O Hf Hf Hf Hf Hf O Hf O O Hf Hf O O O O O O O O Hf O O O Hf Hf O Hf O O Hf Hf O Hf O O Hf O O O O O O Hf O O Hf Hf Hf O O Hf Hf Hf O Hf O O O O O O O O O O O O O O O W O Sr W O O O O O O W W W O O W O O O Sr O O", "tags": "0100001010110000100011001011011001110111011010101010100011111110001101102121212122212111221212222211221212211112222121111221121121112222111112211111111111111111111111111111", "positions_angstrom": [[1.927, 1.31, 7.48], [8.011, 9.017, 12.305], [3.949, 4.829, 5.708], [0.362, 1.265, 5.359], [1.901, 1.433, 5.847], [4.692, 8.739, 5.224], [4.652, 4.179, 11.946], [2.369, 4.428, 5.838], [1.223, 1.481, 12.087], [0.579, 6.617, 7.282], [0.632, 6.787, 11.875], [5.056, 5.662, 12.413], [9.398, 4.539, 7.06], [5.057, 4.369, 7.909], [8.849, 8.543, 5.904], [2.846, 0.21, 5.332], [0.596, 9.353, 11.89], [0.757, 1.27, 8.596], [10.086, 7.746, 5.183], [2.122, 8.178, 5.703], [6.606, 0.499, 11.448], [8.858, 5.437, 11.354], [7.41, 8.107, 5.271], [7.438, 3.297, 8.285], [5.275, 2.777, 9.823], [5.612, 6.641, 6.518], [4.787, 7.968, 9.447], [2.352, 8.095, 10.39], [5.364, 5.053, 6.478], [0.578, 4.142, 11.748], [4.136, 3.013, 10.948], [6.166, 9.104, 7.342], [8.04, 3.655, 6.808], [2.749, 3.596, 10.337], [0.495, 5.095, 9.406], [8.795, 8.298, 9.101], [9.86, 1.13, 7.792], [0.421, 0.377, 11.327], [4.13, 1.495, 11.535], [0.513, 2.625, 9.43], [2.357, 2.89, 5.285], [8.172, 9.688, 9.655], [7.48, 6.038, 10.797], [6.804, 4.389, 5.997], [1.153, 3.829, 10.244], [1.598, 4.3, 7.294], [0.907, 0.163, 9.745], [5.981, 8.136, 6.035], [4.434, 9.39, 11.608], [1.528, 5.65, 5.084], [5.066, 0.274, 10.972], [9.491, 1.085, 6.204], [6.115, 3.845, 9.0], [8.904, 10.156, 5.753], [3.611, 9.394, 7.53], [0.962, 7.053, 5.765], [6.581, 4.986, 10.0], [10.273, 8.033, 9.704], [7.794, 7.168, 9.707], [9.293, 0.717, 11.444], [9.987, 5.314, 13.736], [8.037, 10.177, 11.224], [3.9, 8.052, 10.822], [8.875, 8.168, 7.478], [4.966, 9.235, 8.421], [0.256, 5.11, 7.798], [4.054, 6.758, 11.788], [10.245, 5.496, 12.154], [3.306, 9.262, 5.931], [0.827, 8.085, 10.927], [5.077, 0.052, 9.358], [8.444, 2.309, 5.984], [2.975, 6.652, 24.903], [2.906, 0.203, 21.35], [2.971, 1.403, 24.906], [8.583, 8.165, 19.377], [6.472, 9.092, 24.962], [8.123, 4.267, 15.445], [4.72, 1.442, 22.952], [8.682, 0.879, 18.984], [9.973, 5.281, 23.432], [4.723, 2.696, 24.536], [1.224, 7.944, 24.534], [6.436, 4.104, 18.887], [8.222, 7.945, 24.533], [0.779, 8.403, 20.07], [1.372, 6.688, 20.8], [9.896, 0.079, 21.205], [8.222, 1.445, 22.951], [1.223, 2.694, 24.534], [1.085, 1.497, 20.878], [2.973, 9.093, 24.965], [9.985, 5.898, 21.177], [1.224, 4.166, 23.146], [1.219, 1.444, 22.95], [2.973, 3.844, 24.963], [9.971, 6.649, 24.904], [8.22, 6.695, 22.949], [5.474, 6.982, 17.465], [1.737, 6.991, 17.26], [6.471, 6.652, 24.904], [9.973, 3.84, 24.957], [6.815, 9.408, 17.506], [2.975, 10.531, 23.437], [8.147, 6.568, 20.693], [6.472, 1.403, 24.906], [6.472, 5.281, 23.433], [5.008, 2.194, 16.013], [10.072, 2.693, 20.852], [10.012, 9.626, 19.117], [2.798, 9.487, 19.51], [8.222, 9.418, 23.146], [6.473, 10.532, 23.436], [9.973, 9.089, 24.957], [6.473, 3.843, 24.96], [8.332, 1.666, 20.892], [4.72, 6.693, 22.947], [4.86, 2.901, 19.448], [7.962, 7.064, 16.72], [3.002, 8.249, 18.032], [7.37, 3.237, 20.311], [4.722, 4.166, 23.146], [4.722, 7.943, 24.534], [9.296, 10.231, 16.846], [2.707, 3.32, 17.687], [8.223, 2.696, 24.534], [4.774, 6.686, 20.817], [9.238, 6.003, 15.451], [4.723, 9.416, 23.147], [3.006, 5.385, 21.286], [3.144, 4.17, 19.47], [4.64, 1.319, 20.704], [9.974, 10.531, 23.434], [1.226, 9.417, 23.147], [2.973, 5.281, 23.433], [8.222, 4.168, 23.145], [6.484, 5.61, 21.387], [7.663, 5.722, 18.972], [2.676, 2.687, 20.681], [1.793, 5.789, 18.999], [9.381, 8.097, 14.85], [9.973, 1.399, 24.906], [1.222, 6.692, 22.949], [4.395, 10.584, 19.25], [4.749, 5.378, 19.287], [6.206, 7.774, 19.917], [1.191, 0.341, 19.171], [4.935, 5.538, 14.046], [10.002, 2.413, 16.84], [10.707, 5.805, 16.563], [6.664, 3.148, 15.459], [2.556, 0.66, 16.546], [0.247, 2.559, 13.796], [8.645, 1.439, 17.17], [5.769, 4.664, 16.403], [0.324, 8.562, 17.485], [3.187, 7.925, 20.794], [10.716, 0.147, 14.699], [1.615, 8.223, 15.369], [6.55, 6.256, 12.131], [7.008, 7.798, 18.094], [10.636, 9.162, 15.604], [4.921, 6.317, 15.743], [3.201, 6.127, 16.109], [2.387, 2.909, 14.9], [3.178, 2.242, 16.298], [5.376, 7.87, 15.065], [6.334, 3.088, 13.8], [6.482, 0.614, 21.272], [7.11, 9.463, 14.336], [7.284, 2.732, 17.583], [7.674, 1.44, 15.493]]}, "run_times": ["melt and quench of 2 cells with the learned potential PET-MAD, 64 runs (172 atoms): 2,326 to 5,954 s each on 4 vCPUs (AMD EPYC, Intel Xeon).", "r²SCAN relaxation, 128 runs (172 atoms): 147 to 1,812 s each on 16 vCPUs (AMD EPYC, Intel Xeon).", "HSE06 single point, 4 runs (172 atoms): 486 to 867 s each on 16 vCPUs (AMD EPYC, Intel Xeon)."]}